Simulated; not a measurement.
{"material": "amorphous B₀.₆Y₀.₄O₀.₉₁N₀.₃₉ on 4H-SiC", "family": "amorphous insulators on GaN and silicon carbide", "design": {"channel": "4H-SiC", "host": "B", "guest": "Y", "share": 0.4, "nitrogen": 0.3}, "what": "one cell of amorphous B₀.₆Y₀.₄O₀.₉₁N₀.₃₉", "formula": "Y21B31N20O48", "method": "Quenched from the melt with the learned potential PET-MAD, which also gave the vibrations, and relaxed with its cell in r²SCAN (our DFT code). The gap with vibrations is from one snapshot, so its difference from the gap at rest is noisy. A gap is at Γ. It passes over one filled level for every 20 anions, and up to as many empty ones that are spread over fewer than ten atoms. The optical permittivity is from r²SCAN in VASP.", "check_against_measurements": {"summary": "Barriers for holes were compared with 18 photoemission values from three groups, mostly of simple oxides on GaN. A change of insulator within one group's values was 0.63 eV off, against 1.03 eV for predicting no change, but among the metal oxides alone it was hardly better than predicting no change. Barriers for electrons failed the same check (1.6 eV off, no better than no change), and oxynitrides, the interface's own dipole and the other properties are unchecked.", "properties": {"barrier for holes": {"bar": "missed, with an error in a change of 0.63 eV, where 0.5 was allowed and predicting no change gives 1.03", "least_change_taken_as_resolved": "0.65 eV"}}, "failed": {"barrier for electrons": "an error in a change of 1.63 eV, against a bar of 0.50 and 1.60 for predicting no change"}}, "known_limit": "Against 12 measured cases on GaN and SiC, ten of this method's conduction edges were within about 0.8 eV, as often high as low. MgO's was about 3 eV too low, and that of an oxide of Al and Ti 1.5 eV too high. So a change in the barrier for electrons between insulators was no better than predicting none.", "caveats": ["By our own rule, a cell is partly crystallised if its cations' strongest Bragg peak is over half a perfect crystal's. Glassy ones have 0.15 to 0.4 of it, and some lie between.", "The hybrid's gaps of these glasses can miss those of real films by about 2 eV either way. Silica's is 9.9 eV against a measured 8.9 (Afanas'ev and Stesmans, 2000), and MgO's barriers on GaN are 2.3 eV for holes and 0.1 for electrons, against a measured 1.2 and 2.8 (Supardan and colleagues, 2019)."], "quench_ps": 13.8, "partly_crystallised": false, "density_g_cm3": 3.616, "optical_permittivity_zz": 3.41, "gap_ev": {"r2scan": 3.867, "hse06": 4.787, "dielectric_dependent_pbe0": 5.896, "dielectric_dependent_pbe0_with_vibrations": 5.669}, "cations": {"B": {"anions_around": 3.0, "median_bond_angstrom": 1.413}, "Y": {"anions_around": 6.857, "median_bond_angstrom": 2.366}}, "largest_force_left_ev_angstrom": 0.025, "structure_from_learned_potential": {"lattice_angstrom": [[11.429, 0.0, 0.0], [0.0, 11.429, 0.0], [0.0, 0.0, 11.429]], "sites_fractional": [["B", 0.1296, 0.6156, 0.2958], ["N", 0.3897, 0.3422, 0.3787], ["B", 0.4751, 0.4361, 0.3691], ["O", 0.4806, 0.2647, 0.7415], ["N", 0.1818, 0.6888, 0.8366], ["N", 0.352, 0.3222, 0.0424], ["O", 0.3626, 0.7266, 0.2814], ["B", 0.6076, 0.1859, 0.2275], ["O", 0.0866, 0.3787, 0.8297], ["B", 0.9776, 0.9293, 0.4352], ["N", 0.0083, 0.9457, 0.3171], ["Y", 0.4947, 0.745, 0.6947], ["N", 0.3232, 0.2973, 0.5922], ["N", 0.5066, 0.4638, 0.962], ["Y", 0.944, 0.8961, 0.6653], ["N", 0.7367, 0.5976, 0.3865], ["O", 0.2331, 0.5586, 0.3241], ["N", 0.9894, 0.758, 0.0959], ["O", 0.4869, 0.4355, 0.6225], ["O", 0.2199, 0.8555, 0.9751], ["O", 0.5733, 0.8328, 0.1804], ["O", 0.1661, 0.2822, 0.1403], ["O", 0.4088, 0.0767, 0.8799], ["O", 0.7429, 0.2315, 0.6253], ["O", 0.811, 0.6863, 0.9958], ["B", 0.1064, 0.9968, 0.2602], ["Y", 0.0079, 0.3975, 0.1717], ["O", 0.7766, 0.3978, 0.1394], ["B", 0.7674, 0.8959, 0.3717], ["B", 0.0629, 0.7121, 0.7926], ["Y", 0.5164, 0.2161, 0.9449], ["Y", 0.9344, 0.2441, 0.9194], ["Y", 0.373, 0.0964, 0.6718], ["O", 0.2426, 0.1993, 0.4151], ["Y", 0.3366, 0.2243, 0.2275], ["O", 0.114, 0.4581, 0.5583], ["B", 0.7966, 0.2833, 0.1499], ["B", 0.9272, 0.7281, 0.9899], ["O", 0.9677, 0.2715, 0.5164], ["O", 0.6468, 0.0337, 0.9661], ["Y", 0.1049, 0.294, 0.651], ["B", 0.3003, 0.6467, 0.8055], ["B", 0.4305, 0.3355, 0.654], ["O", 0.735, 0.2134, 0.9252], ["Y", 0.2928, 0.5207, 0.5402], ["O", 0.9059, 0.2383, 0.1201], ["N", 0.7844, 0.5257, 0.5965], ["N", 0.9706, 0.7582, 0.8743], ["B", 0.0731, 0.4319, 0.9328], ["O", 0.3369, 0.6171, 0.6966], ["B", 0.1981, 0.7409, 0.9525], ["O", 0.069, 0.9737, 0.7831], ["O", 0.0895, 0.1273, 0.9133], ["O", 0.963, 0.4361, 0.983], ["B", 0.4084, 0.4345, 0.0316], ["B", 0.7191, 0.6001, 0.5213], ["B", 0.4362, 0.9599, 0.8674], ["Y", 0.9242, 0.7437, 0.2939], ["B", 0.4849, 0.5922, 0.9436], ["B", 0.3236, 0.284, 0.4649], ["N", 0.7812, 0.8868, 0.238], ["O", 0.8252, 0.0508, 0.6675], ["B", 0.2355, 0.5523, 0.0562], ["B", 0.1024, 0.7267, 0.1401], ["B", 0.6704, 0.5042, 0.3528], ["O", 0.5989, 0.1499, 0.3432], ["O", 0.5213, 0.1028, 0.5258], ["Y", 0.8176, 0.644, 0.7669], ["O", 0.0288, 0.5479, 0.2882], ["N", 0.5957, 0.4184, 0.3353], ["O", 0.6747, 0.7704, 0.7955], ["N", 0.641, 0.9065, 0.3809], ["N", 0.8531, 0.9023, 0.4621], ["O", 0.2171, 0.0156, 0.3096], ["N", 0.4347, 0.557, 0.3835], ["O", 0.9206, 0.3412, 0.3334], ["O", 0.7228, 0.1949, 0.1885], ["O", 0.7384, 0.485, 0.8389], ["Y", 0.538, 0.7319, 0.3979], ["B", 0.2813, 0.0767, 0.4104], ["N", 0.1237, 0.7357, 0.2645], ["Y", 0.2454, 0.8402, 0.4389], ["Y", 0.0465, 0.9424, 0.9766], ["Y", 0.6602, 0.8371, 0.9746], ["O", 0.5618, 0.6623, 0.0136], ["O", 0.9236, 0.2237, 0.7346], ["Y", 0.9432, 0.4798, 0.4747], ["Y", 0.3946, 0.7644, 0.0815], ["O", 0.1902, 0.1351, 0.7287], ["O", 0.9786, 0.6743, 0.4731], ["O", 0.1771, 0.6914, 0.5327], ["O", 0.4704, 0.8896, 0.958], ["O", 0.0813, 0.0314, 0.1478], ["O", 0.4332, 0.9203, 0.7528], ["O", 0.4035, 0.0815, 0.3499], ["O", 0.2867, 0.0148, 0.5135], ["O", 0.8597, 0.147, 0.3844], ["B", 0.8336, 0.1709, 0.6779], ["B", 0.9177, 0.2488, 0.4117], ["O", 0.5196, 0.1961, 0.1514], ["N", 0.0121, 0.7, 0.6784], ["Y", 0.7185, 0.0746, 0.5015], ["N", 0.3929, 0.6577, 0.8919], ["B", 0.7461, 0.0961, 0.9584], ["O", 0.6315, 0.6744, 0.5618], ["B", 0.6535, 0.8803, 0.2531], ["B", 0.2301, 0.344, 0.0599], ["Y", 0.7009, 0.5182, 0.0157], ["B", 0.5023, 0.1102, 0.4098], ["N", 0.1711, 0.4534, 0.0173], ["N", 0.1965, 0.673, 0.0625], ["O", 0.8566, 0.0477, 0.9861], ["O", 0.3506, 0.5321, 0.0932], ["O", 0.4136, 0.7869, 0.5226], ["B", 0.0601, 0.6863, 0.5617], ["Y", 0.8858, 0.0564, 0.2049], ["O", 0.0606, 0.9211, 0.5215], ["B", 0.3451, 0.6132, 0.3211], ["B", 0.1184, 0.0816, 0.8056], ["Y", 0.6661, 0.3954, 0.687]]}, "structure_after_r2scan": {"lattice_angstrom": [[11.164, 0.216, -0.176], [0.216, 11.688, -0.133], [-0.176, -0.133, 11.449]], "sites_fractional": [["B", 0.1274, 0.6183, 0.2902], ["N", 0.376, 0.3412, 0.3775], ["B", 0.468, 0.4258, 0.3697], ["O", 0.4789, 0.262, 0.7422], ["N", 0.1787, 0.684, 0.8348], ["N", 0.3591, 0.3314, 0.0433], ["O", 0.3672, 0.7175, 0.2824], ["B", 0.6086, 0.1875, 0.2294], ["O", 0.0827, 0.3784, 0.8401], ["B", 0.9778, 0.9343, 0.4338], ["N", 0.0076, 0.9462, 0.3157], ["Y", 0.4893, 0.747, 0.7026], ["N", 0.3197, 0.2863, 0.587], ["N", 0.5147, 0.4661, 0.9653], ["Y", 0.9468, 0.8987, 0.6654], ["N", 0.7174, 0.579, 0.392], ["O", 0.2326, 0.5568, 0.3149], ["N", 0.9911, 0.7782, 0.0912], ["O", 0.4801, 0.4248, 0.6193], ["O", 0.2218, 0.8479, 0.9731], ["O", 0.5642, 0.8365, 0.1737], ["O", 0.167, 0.282, 0.1234], ["O", 0.4099, 0.0787, 0.8793], ["O", 0.7415, 0.231, 0.6336], ["O", 0.8154, 0.6915, 0.9993], ["B", 0.1072, 0.9914, 0.2596], ["Y", 0.0109, 0.3985, 0.1778], ["O", 0.7778, 0.4031, 0.1495], ["B", 0.7602, 0.9032, 0.3688], ["B", 0.0583, 0.7118, 0.7882], ["Y", 0.5179, 0.2157, 0.9437], ["Y", 0.9453, 0.2398, 0.9304], ["Y", 0.376, 0.0956, 0.6679], ["O", 0.2392, 0.1918, 0.4032], ["Y", 0.3356, 0.2219, 0.2219], ["O", 0.1146, 0.4581, 0.564], ["B", 0.7973, 0.2899, 0.1561], ["B", 0.9284, 0.7383, 0.9862], ["O", 0.9629, 0.2781, 0.5274], ["O", 0.6517, 0.0365, 0.9634], ["Y", 0.1046, 0.2992, 0.6599], ["B", 0.3002, 0.6426, 0.8045], ["B", 0.4271, 0.327, 0.651], ["O", 0.7371, 0.213, 0.9264], ["Y", 0.2933, 0.5181, 0.5382], ["O", 0.908, 0.2415, 0.1258], ["N", 0.7883, 0.5127, 0.5959], ["N", 0.9643, 0.7609, 0.868], ["B", 0.0659, 0.4363, 0.9408], ["O", 0.3384, 0.6142, 0.6957], ["B", 0.1956, 0.7362, 0.9508], ["O", 0.0765, 0.9739, 0.7812], ["O", 0.1023, 0.1229, 0.9148], ["O", 0.9536, 0.437, 0.99], ["B", 0.4159, 0.4398, 0.0326], ["B", 0.7167, 0.5868, 0.5246], ["B", 0.4323, 0.9621, 0.8676], ["Y", 0.9235, 0.7549, 0.2861], ["B", 0.4913, 0.5915, 0.947], ["B", 0.3149, 0.2779, 0.4594], ["N", 0.771, 0.9011, 0.2353], ["O", 0.8295, 0.0544, 0.6747], ["B", 0.2357, 0.5558, 0.0587], ["B", 0.1042, 0.7347, 0.1379], ["B", 0.6584, 0.4838, 0.3571], ["O", 0.6052, 0.1419, 0.3408], ["O", 0.5276, 0.1004, 0.5218], ["Y", 0.806, 0.6516, 0.7539], ["O", 0.0216, 0.5583, 0.2795], ["N", 0.5896, 0.3948, 0.3376], ["O", 0.6649, 0.7768, 0.8022], ["N", 0.6331, 0.8953, 0.3813], ["N", 0.8511, 0.9152, 0.4592], ["O", 0.2215, 0.0007, 0.3088], ["N", 0.437, 0.5489, 0.3854], ["O", 0.9406, 0.3395, 0.3384], ["O", 0.7233, 0.2059, 0.1923], ["O", 0.7352, 0.501, 0.832], ["Y", 0.5414, 0.7234, 0.405], ["B", 0.2854, 0.0706, 0.4027], ["N", 0.123, 0.7363, 0.2633], ["Y", 0.243, 0.8384, 0.4419], ["Y", 0.0508, 0.9464, 0.9745], ["Y", 0.6592, 0.8407, 0.9823], ["O", 0.5695, 0.6622, 0.0153], ["O", 0.9266, 0.2233, 0.7462], ["Y", 0.9436, 0.4843, 0.4731], ["Y", 0.3953, 0.7649, 0.0805], ["O", 0.1889, 0.1341, 0.7258], ["O", 0.9681, 0.6775, 0.4662], ["O", 0.1731, 0.6888, 0.5261], ["O", 0.4661, 0.8924, 0.9582], ["O", 0.0803, 0.0308, 0.1497], ["O", 0.4244, 0.9212, 0.7529], ["O", 0.4067, 0.0781, 0.3431], ["O", 0.2946, 0.0144, 0.5079], ["O", 0.868, 0.1545, 0.3854], ["B", 0.8352, 0.1717, 0.6893], ["B", 0.9253, 0.2527, 0.417], ["O", 0.5179, 0.1884, 0.1508], ["N", 0.0066, 0.704, 0.6713], ["Y", 0.7281, 0.0853, 0.5031], ["N", 0.3951, 0.6555, 0.8923], ["B", 0.7505, 0.0981, 0.9564], ["O", 0.6418, 0.6716, 0.5764], ["B", 0.6424, 0.8809, 0.2526], ["B", 0.2339, 0.3508, 0.0557], ["Y", 0.7181, 0.5224, 0.0122], ["B", 0.5077, 0.1035, 0.4052], ["N", 0.1685, 0.4598, 0.0233], ["N", 0.1933, 0.6743, 0.0605], ["O", 0.8653, 0.0518, 0.9868], ["O", 0.3552, 0.5367, 0.0924], ["O", 0.4128, 0.781, 0.5269], ["B", 0.0542, 0.6882, 0.5553], ["Y", 0.8821, 0.0606, 0.2048], ["O", 0.0629, 0.9193, 0.5216], ["B", 0.3476, 0.6075, 0.3189], ["B", 0.1248, 0.0795, 0.8042], ["Y", 0.6669, 0.3973, 0.6887]]}, "run_times": ["r²SCAN and HSE06 on the channel's crystal in our DFT code (8 atoms): 8 s on 16 vCPUs (Intel Xeon).", "melt, quench and vibrations of the glass with PET-MAD, 6 runs (120 atoms): 2,911 to 3,081 s each on 4 vCPUs (AMD EPYC).", "r²SCAN relaxation of the glass in our DFT code, 6 runs (120 atoms): 282 to 682 s each on 16 vCPUs (Intel Xeon).", "levels of the glass in our DFT code, once with HSE06 and twice with dielectric-dependent PBE0, 6 runs (120 atoms): 299 to 639 s each on 16 vCPUs (Intel Xeon).", "melt and quench of the insulator on the channel with PET-MAD, 10 runs (294 atoms): 833 to 1,771 s each on 16 vCPUs (AMD EPYC, Intel Xeon).", "r²SCAN relaxation of the stack in our DFT code, 10 runs (390 atoms): 203 to 531 s each on 16 vCPUs (Intel Xeon)."]}